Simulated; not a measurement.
{"formula": "Ba3SnTeS4", "space_group": "Cmcm", "property": "dielectric response", "method": {"name": "r²SCAN perturbation theory for the field, and r²SCAN+rVV10 finite displacements for the vibrations, at 0 K", "program": "dft", "known_error": "In our tests against measurements, in r²SCAN, electronic permittivities of main-group and closed-shell compounds were typically 4% too high (65 crystals), and static ones under 20 were 4% off (85, mostly measured at room temperature)."}, "notes": ["The indices and the reflectance, at normal incidence, hold well below the gap and above the vibrations, and the polarisability is by Clausius and Mossotti's relation. A single permittivity is a mean over directions, and the single index and the reflectance follow from the mean electronic permittivity. The principal indices are listed lowest first, and the birefringence is their spread.", "Tensors have x along a and y in the plane of a and b, and a Born tensor is that of the atom at its site's listed position, with a row for each direction of the field. An element's sites are numbered in the structure's order.", "The listed frequencies are harmonic, at Γ and transverse, with each degenerate set given once. Stability away from Γ wasn't calculated.", "The values leave out spin–orbit coupling.", "The remaining notes are on the crystal's structure and ground state.", "The gap in r²SCAN+rVV10 is typically 20 to 30% too narrow, by our tests.", "With spin–orbit coupling a gap in r²SCAN+rVV10 is usually too narrow, so it needn't be nearer the real one than the gap without."], "values": {"static_permittivity": 17.1, "electronic_permittivity": 5.19, "ionic_permittivity": 11.9, "refractive_index": 2.28, "principal_refractive_indices": [2.263, 2.285, 2.285], "birefringence": 0.023, "reflectance_below_the_gap": 0.152, "electronic_polarisability_Å3_per_formula_unit": 39.0, "static_permittivity_tensor": [[25.5, 0, 0], [0, 12.8, 0], [0, 0, 12.9]], "electronic_permittivity_tensor": [[5.22, 0, 0], [0, 5.12, 0], [0, 0, 5.22]], "born_charges_e": [{"site": "Ba1", "mean": 2.88, "tensor": [[2.75, 0, 0], [0, 2.99, 0], [0, 0, 2.9]]}, {"site": "Ba2", "mean": 2.63, "tensor": [[2.39, 0, 0], [0, 2.54, 0.25], [0, 0.09, 2.95]]}, {"site": "Sn", "mean": 2.93, "tensor": [[3.0, 0, 0], [0, 2.8, 0], [0, 0, 2.98]]}, {"site": "Te", "mean": -2.37, "tensor": [[-2.24, 0, 0], [0, -2.48, 0], [0, 0, -2.39]]}, {"site": "S1", "mean": -2.19, "tensor": [[-1.82, 0, 0], [0, -1.98, -0.4], [0, -0.46, -2.78]]}, {"site": "S2", "mean": -2.15, "tensor": [[-2.33, -0.55, 0], [-0.23, -2.22, 0], [0, 0, -1.91]]}], "infrared_active_frequencies_cm-1": [43, 58, 60, 63, 67, 84, 90, 94, 97, 104, 105, 112, 136, 144, 152, 158, 187, 370, 388, 388, 400], "permittivity_that_each_adds": [4.44, 0.0, 0.11, 0.88, 0.0, 0.24, 0.38, 0.51, 1.05, 0.02, 1.35, 0.91, 0.67, 0.4, 0.12, 0.13, 0.24, 0.15, 0.0, 0.19, 0.1], "other_optical_frequencies_cm-1": [22, 28, 34, 47, 54, 58, 67, 69, 69, 70, 82, 84, 85, 92, 95, 96, 97, 100, 112, 122, 134, 140, 146, 161, 177, 187, 370, 387, 395, 400], "highest_polar_longitudinal_frequency_cm-1": 412}, "structure": {"cell": {"a": 6.968, "b": 16.442, "c": 9.795}, "sites": [["Ba", "4c", 0, 0.0498, 0.25], ["Ba", "8f", 0, 0.3456, 0.0164], ["Sn", "4c", 0, 0.8162, 0.25], ["Te", "4c", 0, 0.504, 0.25], ["S", "8f", 0, 0.1068, 0.5475], ["S", "8g", 0.2264, 0.2313, 0.25]], "relaxed_in": "r²SCAN+rVV10", "starting_structure": "a calculated one from the Open Quantum Materials Database"}, "ground_state": {"method": "r²SCAN+rVV10", "program": "dft", "energy_above_hull_meV_per_atom": 10, "magnetic_order": "none"}, "notes_on_the_results": {"notes": ["Of the 11.9 that the ions add to the mean permittivity, 4.44 comes from the vibration at 43 cm⁻¹ (kinetic energy 48% Ba and 40% S), 1.35 from that at 105 cm⁻¹ (48% S, 33% Ba and 12% Sn) and 1.05 from that at 97 cm⁻¹ (56% Te and 43% Ba). The polar vibrations' mean frequency, weighted by what each adds and taken over inverse squares, is 61 cm⁻¹.", "The lowest optical vibration's kinetic energy is 43% Ba, 29% S, 14% Te and 14% Sn, and the highest one's 80% S and 20% Sn.", "The structure's symmetry forbids piezoelectricity."]}, "run_times": {"this_property": ["r²SCAN+rVV10 finite-difference Γ-point phonons with their ground state (18 atoms, 36 k-points): 1.9 min on 16 vCPUs (AMD EPYC).", "r²SCAN DFPT permittivity and Born charges with their ground state (18 atoms, 36 k-points, further k-points of its own for the field's response): 70 s on 16 vCPUs (AMD EPYC).", "Together these used 49 vCPU-minutes."]}}